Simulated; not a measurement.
{"formula": "Zr2O(PO4)2", "space_group": "C2/m", "property": "orbital make-up of the electronic states", "method": {"name": "r²SCAN, with Löwdin's projections of the states", "program": "our DFT code", "known_error": "In our tests on 61 crystals, our DFT code and VASP agreed within 0.05 eV on a centre and 1 point on a share nine times in ten, but another choice of orbitals often changes a share by 10 to 60% of itself, and typically moves a centre by 0.1 eV, or by 0.3 for an early metal's d and 0.7 for a metal's p."}, "notes": ["Our DFT code projects the states on free atoms' orbitals, made orthogonal by Löwdin's method, and our own script averages over energy, so counts and shares are approximate.", "A shell's centre is the mean energy of the middle 80% of its filled states, over all its element's atoms, and its marks are the means around their 10% and 90% points. Its count includes its share of the bonds, so a formally empty shell has one too.", "What a shell has below the lowest energy that is counted, as in the 2s bands of N, O and F, is left out, so its count can be short.", "Energies are from the valence-band top, and states are counted down to −12 eV. A shell may have gaps between its marks, so its centre is a mean and needn't be a level. Weight in a distant band can pull a mark far out, and the centre too.", "The shares of the highest filled and the lowest empty state are means over any states that are degenerate with them. Those within 0.3 eV can differ, since a flatter band nearby can outweigh that state.", "The rest of the states lies in shells that aren't named, such as most elements' outer s, or in no orbital, as between the atoms. Most metals' empty p shells aren't projected on, so their neighbours' counts and shares take in part of that weight.", "The remaining notes are on the crystal's structure and ground state.", "The gap in r²SCAN is typically 20 to 30% too narrow, by our tests."], "values": {"filled_shells": {"Zr 4d": {"electrons_per_atom": 1.7, "centre_eV": -3.59, "lower_mark_eV": -6.6, "upper_mark_eV": -1.3}, "P 3p": {"electrons_per_atom": 1.0, "centre_eV": -5.07, "lower_mark_eV": -6.1, "upper_mark_eV": -2.5}, "O 2p": {"electrons_per_atom": 5.0, "centre_eV": -2.67, "lower_mark_eV": -6.0, "upper_mark_eV": -0.5}}, "shares_within_0.3_eV_of_the_valence_band_top_percent": {"O 2p": 98, "Zr 4d": 1, "the rest": 1}, "shares_within_0.3_eV_of_the_conduction_band_bottom_percent": {"Zr 4d": 84, "O 2p": 9, "P 3p": 3, "the rest": 4}, "shares_of_the_highest_filled_state_percent": {"O 2p": 99, "the rest": 1}, "shares_of_the_lowest_empty_state_percent": {"Zr 4d": 86, "O 2p": 7, "P 3p": 4, "the rest": 3}}, "structure": {"cell": {"a": 13.786, "b": 6.624, "c": 10.148, "beta": 131.63}, "sites": [["Zr", "4i", 0.0569, 0, 0.4021], ["Zr", "4i", 0.3157, 0, 0.8643], ["P", "4i", 0.1702, 0, 0.0422], ["P", "4i", 0.4072, 0, 0.6648], ["O", "4i", 0.0341, 0, 0.8576], ["O", "4i", 0.1138, 0, 0.656], ["O", "4i", 0.2673, 0, 0.5972], ["O", "4i", 0.2727, 0, 0.0243], ["O", "4i", 0.4842, 0, 0.8661], ["O", "8j", 0.0701, 0.3116, 0.3953], ["O", "8j", 0.1851, 0.1892, 0.1409]], "relaxed_in": "r²SCAN", "starting_structure": "a calculated one from the Materials Project"}, "ground_state": {"method": "r²SCAN", "program": "our DFT code", "energy_above_hull_meV_per_atom": 0, "magnetic_order": "none"}, "run_times": {"this_property": ["Our DFT code, r²SCAN single point with density of states (26 atoms, 5×5×5 k-mesh, 10×10×10 k-mesh for the density of states): 65 s on 16 vCPUs (AMD EPYC)."]}}